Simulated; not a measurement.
{"formula": "BaGe2As2", "space_group": "P4_2mc", "property": "point defect", "of": {"defect": "Te on As's site"}, "method": {"name": "HSE06 supercell at one k-point, with the atoms held where r²SCAN+rVV10 left them after a search in PBEsol, and corrected for its size", "program": "VASP 6.6.1, with our DFT code for the band gap and the permittivities, and pydefect 0.10.1 for the correction", "known_error": "Twenty donors' levels were 0.13 eV from measured ones on average, but the eight deeper than 0.1 eV were 0.3 off and the worst 1.2."}, "notes": ["Charges from +3 to −1 were calculated, in a supercell of 60 atoms whose images lie 11.1 Å apart. There, at one mean-value k-point, away from Γ, VASP relaxed twelve defect structures with PBEsol, and then, with r²SCAN+rVV10, the best at each charge that the defect held. A relaxation stops, often at its first step in the second functional, once it is predicted to gain under 4 meV more in the first or 8 meV in the second, and that gain is counted. One that runs out of steps may have up to 50 meV left. The size correction (after Kumagai and Oba) uses a static permittivity of 17 to 21 by axis.", "Only the nearest neighbours are listed, so longer bonds may be left out.", "A shallow level's depth isn't the hybrid's own, since the model takes its mass and permittivity from the study in r²SCAN."], "caution": "Some of these results are doubtful; see the notes after them.", "values": {"host_band_gap_eV": 0.7, "stable_charges": [1, 0], "transition_levels": [{"charges": "+1/0", "above_valence_band_eV": 0.69, "below_conduction_band_eV": 0.01, "kind": "shallow donor"}]}, "structure": {"cell": {"a": 7.815, "c": 8.663}, "sites": [["Ba", "2a", 0, 0, 0], ["Ba", "2c", 0, 0.5, 0.023], ["Ge", "4e", 0.1633, 0.5, 0.6076], ["Ge", "4e", 0.3346, 0.5, 0.3673], ["As", "8f", 0.2307, 0.2457, 0.7555]], "relaxed_in": "r²SCAN+rVV10", "starting_structure": "a measured one from the Crystallography Open Database"}, "ground_state": {"method": "r²SCAN+rVV10", "program": "our DFT code", "energy_above_hull_meV_per_atom": 0, "magnetic_order": "none"}, "notes_on_the_results": {"notes": ["VASP then ran HSE06 on two of the defect's structures and on the perfect cell, with the atoms held. Those are the states that were stable in r²SCAN or might become so, and the hybrid hasn't tested any other charge. The valence-band top is the perfect cell's highest level, moved by r²SCAN's step from its k-point to the true top, and the gap of 0.7 eV is HSE06's by our DFT code.", "As the Fermi level rises through the gap, the defect's charge goes from +1 to 0. (+1/0) is shallow: no deeper state of its electron was found, and a hydrogen-like model with a calculated band mass of 0.3 free-electron masses binds it by roughly 0.011 eV. No negative state was found to be stable in the gap.", "Counting from the valence-band top, the study from r²SCAN+rVV10's energies, in the same gap, has (+1/0) shallow, about 0.011 eV from the conduction-band bottom by a hydrogen-like model.", "At a charge of +1, it has 2 Ge at 2.64 Å, where As had 2 Ge at 2.42 Å.", "In HSE06 some of the charge is in a band at a charge of 0, so that state is left out.", "At a charge of −1 the extra electrons spread widely from each of the search's usual starting structures that settled in PBEsol, whose conduction band lies too low. So three distorted starting structures were relaxed again at a k-point where that band lies 0.44 eV higher. The lowest structure that kept those electrons localised gave no such state back at the usual k-point, with its atoms held. A DX centre isn't ruled out.", "These further numbers aren't settled. A state at a charge of 0 isn't counted, since some of the charge is in a band. If it is counted, then by HSE06's own states, at +1 and 0, (+1/0) lies 0.12 eV below the conduction-band bottom. The energy of so spread an electron depends on the cell. At its one k-point, the perfect crystal's lowest empty level lies 0.11 eV above the conduction-band bottom, and the electron gains up to 0.08 eV by exchange with itself.", "The remaining notes are on the crystal's structure and ground state.", "In r²SCAN+rVV10, a gap as narrow as this crystal's is often half the real one, or less."]}, "run_times": {"this_property": ["Our DFT code, r²SCAN single point, 2 runs (20 atoms): 18 s (3×3×3 k-mesh) and 43 s (5×5×5 k-mesh) on 4 vCPUs (AMD EPYC).", "Our DFT code, r²SCAN single point with band energies, 2 runs (20 atoms, 48 k-points): 18 s (bands at 16 k-points) and 30 s (bands at 46 k-points) on 16 vCPUs (AMD EPYC).", "Our DFT code, r²SCAN single point with band energies (20 atoms, 32 k-points, bands at 4 k-points): 26 s on 4 vCPUs (AMD EPYC).", "Our DFT code, HSE06 single point with band energies (20 atoms, 32 k-points, bands at 1 k-point): 2.2 min on 32 vCPUs (AMD EPYC).", "Our DFT code, r²SCAN DFPT Γ-point phonons, permittivity and Born charges with their ground state (20 atoms, 5×5×5 k-mesh, further k-points of its own for the field's response): 7.5 min on 16 vCPUs (AMD EPYC).", "pydefect, finite-size charge corrections, 13 runs: 2 to 3 s each on 4 vCPUs, summing to 32 s.", "Its runs, timed or not, include those on the perfect crystal, and the semilocal search for the defect's structures."]}}